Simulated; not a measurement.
{"formula": "Rh2IrGa3", "space_group": "P4/mmm", "property": "Mössbauer parameters", "of": {"nucleus": "193Ir"}, "method": {"name": "r²SCAN", "program": "dft", "known_error": "These runs use's own PAW data, which differ from the ground state's."}, "notes": ["Spin–orbit coupling is left out, which can move the gradients at and beside Ir. In our tests it moved some heavy elements' by next to nothing, and Bi's in Bi₂Se₃ by over half."], "values": {"sites": {"Ir": {"isomer_shift_mm_per_s": -1.27, "quadrupole_splitting_mm_per_s": -0.15, "Vzz_1e21_V_per_m2": -0.99, "asymmetry": 0, "Vzz_axis": "along c"}}}, "structure": {"cell": {"a": 3.01, "c": 9.039}, "sites": [["Rh", "2g", 0, 0, 0.3342], ["Ir", "1a", 0, 0, 0], ["Ga", "1d", 0.5, 0.5, 0.5], ["Ga", "2h", 0.5, 0.5, 0.1695]], "relaxed_in": "r²SCAN", "starting_structure": "a calculated one from the Alexandria database"}, "ground_state": {"method": "r²SCAN", "program": "dft", "energy_above_hull_meV_per_atom": 2, "magnetic_order": "none"}, "notes_on_the_results": {"notes": ["The parameters are for atoms at rest. Velocities are for the γ ray of 73 keV. The splitting has the sign of eQVzz, for the ground level's tabulated quadrupole moment Q of +751 mb (Stone, IAEA, INDC(NDS)-0833, 2021).", "By Löwdin's projections in the DFT code, Ir's d orbitals hold 8.14 electrons, and dxy + dx²−y² − (dxz + dyz)/2 − dz² is −0.04, with z along the axis of Vzz. These counts move charge from anions to cations, so they compare only between sites with like neighbours, and to about 0.03 electron. A positive imbalance makes Vzz more positive, but uneven p orbitals, which aren't counted, often outweigh it.", "The isomer shift is against Ir metal, from the density at the nucleus by a straight line that is fitted to the measured shifts of 7 sites. So few sites make the known error itself unsure, and five of them are complex ions, which we calculated in salts of our own choice."]}, "run_times": {"this_property": ["r²SCAN single point with electric field gradients (6 atoms, 4,704 k-points): 47 s on 4 vCPUs (Intel Xeon).", "r²SCAN single point with electric field gradients on a coarser k-mesh as a check (6 atoms, 2,250 k-points): 22 s on 4 vCPUs (Intel Xeon).", "r²SCAN single point (6 atoms, 1,024 k-points): 13 s on 4 vCPUs (AMD EPYC).", "Together these used 5.5 vCPU-minutes."]}}